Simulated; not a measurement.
{"subject": "Segregation of Ag to the coincidence interface of Mo(110) with N-terminated wurtzite AlN(000-1)", "series": ["Guests at the coincidence interface of Mo(110) with N-terminated wurtzite AlN(000-1), in which the guest changes", "Ag at the interfaces of Mo (bcc), in which the other material or the faces that meet changes"], "method": "Plane-wave PAW r²SCAN, at a cutoff of 510 eV, with no spin–orbit coupling, zero-point energy or entropy. The periodic cell has 152 sites and one guest for every 0.84 nm² of the interface, 8.2 Å from its images. Its size is fixed, and its second interface, whose atoms are held, is 13.3 Å away across the Mo. The learned potential PET-MAD proposed forms at the interface from 27 starts. r²SCAN relaxed 7 of those forms, mostly the likeliest to be lowest. The perfect crystal, in a cell of 128 sites, was searched likewise. The starts had the guest both on sites and in holes, and an atom that it replaces goes to the perfect crystal. A guest beside a vacancy wasn't tried, and a large one may lie lower there. Nor was it tried on the sites of the AlN or inside that, where it may lie lower. Relaxations ran to 0.015 eV/Å, looser than the program's default, on 5 k-points with a Gaussian smearing of 0.25 eV. Each energy is a single point on 30 k-points, at a smearing of 0.15 eV, with a search for lower electronic states, extrapolated to no smearing. In those the program solves a few k-points and interpolates to the rest, which isn't its default, and the search's trials take a coarser mesh. The other cells' meshes are about as dense. The other methods are such single points on r²SCAN's lowest structures, scaled to their own volume of Mo: PBEsol (480 eV, lengths × 0.9932) and RPBE (480 eV, lengths × 1.008). Neighbours are an element's atoms up to 1.25 times as far as its nearest. A segregation energy is a form's energy less that of the guest's lowest form in the perfect crystal, so a negative one means that the interface binds it. Whether the guest would dissolve or precipitate isn't tested.", "known_errors": "In our tests on 6 cases at interfaces, twice the area moved the lowest segregation energy by 0.04 eV on average (8% of the mean size, and at most 0.11 eV), and the change in the work of separation by 0.07 eV on average (8% of the mean size, and at most 0.18 eV). Harder searches on other potentials found a form over 0.05 eV lower, in the bulk or at the interface, in none of 20 random cases, and on the faces in 4 of 20. None of those tests had a compound wire or SiO2. ", "lab_check": "Too few measurements could be compared to pass or fail our segregation energies at interfaces. Against the only one, a loosely measured enthalpy at Al's interface with Al₂O₃, r²SCAN bound the guest too weakly, by 57% of the measured size.", "clean_interface": {"method": "r²SCAN", "surface_cells_of_wire_and_partner": [6, 5], "angle_between_their_shortest_lattice_vectors_deg": 19.5, "wire_strain_percent": 0, "partner_principal_strains_percent": [1.4, -0.6], "wire_thickness_A": 13.3, "partner_thickness_A": 10.4, "wire_atoms_in_a_full_layer": 12, "wire_atoms_added_at_the_interface": 0, "wires_outer_layers": [{"atoms": 12, "spacing_from_the_partners_first_layer_A": 2.01}], "pairs_across_the_interface": {"Mo-Al": {"shortest_A": 2.73, "within_3.3_A": {"pairs_per_nm2": 21.4, "mean_A": 2.97}}, "Mo-N": {"shortest_A": 2.14, "within_2.7_A": {"pairs_per_nm2": 21.4, "mean_A": 2.39}}}, "work_of_separation_J_m2": 4.03, "work_of_parting_one_layer_within_the_wire_J_m2": 5.54, "found_by": "learned potentials' searches over translations and the number of the wire's atoms, with the lowest forms relaxed in r²SCAN. The orientation and termination were chosen, and the interface was kept sharp."}, "in_the_perfect_crystal": [{"form": "in place of Mo", "r²SCAN": {"site_without_the_guest": {"neighbours": "14 Mo at a mean 2.91 Å", "Voronoi_volume_A3": 15.6}, "guest_to_neighbours_A": {"Mo": [2.79, 2.79, 2.79, 2.79, 2.79, 2.79, 2.79, 2.79, 3.11, 3.11, 3.12, 3.12, 3.12, 3.12]}, "guest_Voronoi_volume_A3": 16.3, "largest_move_of_the_host_A": 0.06, "guest_Bader_charge_e": -0.61, "guest_Hirshfeld_moment_muB": 0.0}, "PBEsol": {"guest_Hirshfeld_moment_muB": 0.0}, "RPBE": {"guest_Hirshfeld_moment_muB": 0.0}}], "at_the_interface": [{"form": "in place of Mo, 1.0 Å from the plane", "such_places_per_nm2": 2.37, "r²SCAN": {"site_without_the_guest": {"neighbours": "2 N at a mean 2.50 Å, 10 Mo at a mean 2.88 Å and 2 Al at a mean 3.09 Å", "Voronoi_volume_A3": 14.8}, "guest_to_neighbours_A": {"N": [2.55, 2.68], "Mo": [2.71, 2.71, 2.81, 2.84, 2.84, 2.92, 3.03, 3.04, 3.07, 3.1], "Al": [2.78]}, "guest_Voronoi_volume_A3": 15.8, "largest_move_of_the_host_A": 0.14, "guest_Bader_charge_e": -0.29, "guest_Hirshfeld_moment_muB": 0.0, "segregation_energy_eV": -1.18}, "PBEsol": {"guest_Hirshfeld_moment_muB": 0.0}, "RPBE": {"guest_Hirshfeld_moment_muB": 0.0}}, {"form": "in place of Mo, 1.0 Å from the plane", "such_places_per_nm2": 2.37, "r²SCAN": {"site_without_the_guest": {"neighbours": "2 N at a mean 2.47 Å, 9 Mo at a mean 2.85 Å and 1 Al at a mean 2.73 Å", "Voronoi_volume_A3": 14.8}, "guest_to_neighbours_A": {"N": [2.53, 2.72], "Mo": [2.69, 2.74, 2.75, 2.82, 2.84, 2.86, 2.95, 3.1, 3.13, 3.33], "Al": [2.71]}, "guest_Voronoi_volume_A3": 15.8, "largest_move_of_the_host_A": 0.23, "guest_Bader_charge_e": -0.31, "guest_Hirshfeld_moment_muB": 0.0, "segregation_energy_eV": -1.06}}, {"form": "in place of Mo, 1.0 Å from the plane (the tightest site)", "such_places_per_nm2": 2.37, "r²SCAN": {"site_without_the_guest": {"neighbours": "2 N at a mean 2.46 Å, 10 Mo at a mean 2.87 Å and 1 Al at a mean 2.76 Å", "Voronoi_volume_A3": 14.7}, "guest_to_neighbours_A": {"N": [2.57, 2.68], "Mo": [2.69, 2.7, 2.81, 2.82, 2.85, 2.92, 3.04, 3.08, 3.1, 3.11], "Al": [2.73]}, "guest_Voronoi_volume_A3": 15.8, "largest_move_of_the_host_A": 0.16, "guest_Bader_charge_e": -0.32, "guest_Hirshfeld_moment_muB": 0.0, "segregation_energy_eV": -1.02}}, {"form": "in place of Mo, 1.0 Å from the plane", "such_places_per_nm2": 2.37, "r²SCAN": {"site_without_the_guest": {"neighbours": "2 N at a mean 2.58 Å, 10 Mo at a mean 2.89 Å and 3 Al at a mean 3.22 Å", "Voronoi_volume_A3": 15.0}, "guest_to_neighbours_A": {"N": [2.38, 2.88], "Mo": [2.73, 2.76, 2.78, 2.83, 2.85, 2.92, 2.98, 3.08, 3.21, 3.26], "Al": [2.94, 3.14, 3.59]}, "guest_Voronoi_volume_A3": 16.0, "largest_move_of_the_host_A": 0.19, "guest_Bader_charge_e": -0.25, "guest_Hirshfeld_moment_muB": 0.0, "segregation_energy_eV": -1.0}}, {"form": "in place of Mo, 1.0 Å from the plane", "such_places_per_nm2": 2.37, "r²SCAN": {"site_without_the_guest": {"neighbours": "1 N at a mean 2.19 Å, 9 Mo at a mean 2.84 Å and 3 Al at a mean 3.22 Å", "Voronoi_volume_A3": 15.1}, "guest_to_neighbours_A": {"N": [2.24], "Mo": [2.73, 2.79, 2.8, 2.85, 2.87, 2.92, 3.05, 3.12, 3.18, 3.4], "Al": [2.91, 3.17, 3.5]}, "guest_Voronoi_volume_A3": 16.3, "largest_move_of_the_host_A": 0.18, "guest_Bader_charge_e": -0.31, "guest_Hirshfeld_moment_muB": 0.0, "segregation_energy_eV": -0.97}}, {"form": "in place of Mo, 1.0 Å from the plane", "such_places_per_nm2": 2.37, "r²SCAN": {"site_without_the_guest": {"neighbours": "1 N at a mean 2.14 Å and 10 Mo at a mean 2.88 Å", "Voronoi_volume_A3": 15.0}, "guest_to_neighbours_A": {"N": [2.19], "Mo": [2.72, 2.81, 2.85, 2.86, 2.9, 2.93, 3.03, 3.04, 3.22, 3.32], "Al": [2.99, 3.16, 3.31]}, "guest_Voronoi_volume_A3": 16.5, "largest_move_of_the_host_A": 0.27, "guest_Bader_charge_e": -0.29, "guest_Hirshfeld_moment_muB": 0.0, "segregation_energy_eV": -0.88}}, {"form": "in place of Mo, 3.2 Å from the plane (the roomiest site)", "such_places_per_nm2": 2.37, "r²SCAN": {"site_without_the_guest": {"neighbours": "14 Mo at a mean 2.90 Å", "Voronoi_volume_A3": 15.6}, "guest_to_neighbours_A": {"Mo": [2.75, 2.77, 2.78, 2.78, 2.8, 2.8, 2.81, 2.83, 2.97, 2.99, 3.12, 3.12, 3.16, 3.17]}, "guest_Voronoi_volume_A3": 16.1, "largest_move_of_the_host_A": 0.12, "guest_Bader_charge_e": -0.61, "guest_Hirshfeld_moment_muB": 0.0, "segregation_energy_eV": -0.04}}], "lowest_form": {"segregation_energy_eV": {"r²SCAN": -1.18, "PBEsol": -0.94, "RPBE": -1.06}, "agreement": "The methods agree on the sign. In r²SCAN, PBEsol and RPBE the interface binds the guest. They span 0.24 eV, or 20% of the largest."}, "cohesion": {"method": "The cell is parted between its two materials by 13 Å of vacuum, with a dipole correction, and relaxed. The change in the work of separation is the guest's energy on the faces less that in its lowest form at the interface (Rice and Wang's measure), so a positive one strengthens it and a negative one embrittles it. This is ideal brittle parting, with no plasticity, and it matters only as far as the guest gathers there. r²SCAN relaxed 8 forms on the faces, all but one from the potential. The two materials stay joined at the cell's second interface.", "lab_check": "This sort missed its lab check, of the sign of a guest's effect on adhesion. With the guest in the lowest form that counted on either face, r²SCAN (in some cases r²SCAN+rVV10) had the right sign in 12 of 13 cases where it lowers a measured adhesion, and in 6 of 11 where it raises one (3 of 11 before we found values on oxides' faces unsound, and stopped counting them). With the guest kept on the wire's face those were 9 of 13 and 9 of 11. Most of the measurements are loose, and a bare face can be far more reactive than a real one.", "doubts": ["Some of these results are doubtful; see the notes after them."], "with_the_guest_on_the_face_of_the_wire": {"form": "added, 2.2 Å beyond the outermost plane of the face of Mo", "r²SCAN": {"guest_to_neighbours_A": {"Mo": [2.74, 2.75, 3.09, 3.12]}, "largest_move_of_the_host_A": 0.05, "guest_Bader_charge_e": -0.26, "guest_Hirshfeld_moment_muB": 0.0, "change_in_work_function_eV": -0.32, "segregation_energy_eV": -1.91}, "PBEsol": {"guest_Hirshfeld_moment_muB": 0.0}, "RPBE": {"guest_Hirshfeld_moment_muB": 0.0}, "change_in_work_of_separation_eV_per_guest": {"r²SCAN": -0.73, "PBEsol": -0.77, "RPBE": -1.03}}, "with_the_guest_on_the_face_of_the_other_material": {"form": "added, 1.8 Å beyond the outermost plane of the face of AlN", "r²SCAN": {"guest_to_neighbours_A": {"N": [2.42, 2.48, 2.48], "Al": [2.82, 2.82, 2.9]}, "largest_move_of_the_host_A": 0.17, "guest_Bader_charge_e": 0.5, "guest_Hirshfeld_moment_muB": 0.02, "change_in_work_function_eV": -0.8}, "PBEsol": {"guest_Hirshfeld_moment_muB": 0.06}, "RPBE": {"guest_Hirshfeld_moment_muB": 0.04}}, "notes_on_the_results": {"doubts": ["In r²SCAN, PBEsol and RPBE, on the faces, the cell without the guest is magnetic, and the guest can change its moments."]}}, "structure": {"about": "The lowest form at the interface, relaxed in r²SCAN, in Å, from the guest outwards. The interface is normal to z.", "cell": [[-2.729, 7.718, 0.0], [-10.914, 0.0, 0.0], [-1.044, -0.661, 23.784]], "atoms": "Ag 0.00 0.00 0.00; N -1.36 -0.68 2.04; N 1.51 0.94 2.00; Mo -0.94 -1.31 -2.17; Mo 0.88 1.35 -2.17; Al -0.35 0.87 2.62; Mo -2.81 0.08 0.00; Mo 2.84 0.08 0.04; Mo 1.10 -2.62 0.08; Mo -1.10 2.70 0.07; Mo 1.82 -1.25 -2.08; Mo 1.67 2.54 0.06; Mo -1.75 -2.52 0.10; Mo -1.86 1.31 -2.10; N 1.40 -2.19 2.17; Al -0.40 -2.20 2.68; N -1.26 2.42 2.18; Al 2.34 -0.64 2.67; Al -3.13 -0.67 2.69; Mo -0.02 0.02 -4.35; Mo 3.61 1.29 -2.09; Mo -3.64 -1.24 -2.10; Al 2.40 2.47 2.72; Mo 0.00 3.90 -2.15; N -1.30 -3.75 2.04; N -4.00 0.89 1.95; Mo 3.74 -2.64 0.08; N 4.14 -0.61 1.98; N -0.35 0.89 4.54; Mo -3.81 2.65 0.07; Al -3.06 2.43 2.70; N -0.38 -2.18 4.57; Mo -4.42 -2.52 0.06; N -4.06 -2.21 2.19; Mo 2.72 0.02 -4.35; Mo 0.90 -2.55 -4.37; Mo 4.44 2.60 0.07; Mo -2.75 0.03 -4.36; N 2.37 -0.62 4.56; Al 2.36 -3.74 2.69; Mo -0.94 2.60 -4.38; Mo 4.56 -1.28 -2.13; Mo 2.72 3.88 -2.15; Mo -2.76 3.89 -2.15; Mo -4.60 1.33 -2.16; N 4.20 2.47 2.20; Al -1.29 -0.63 5.16; Mo -1.85 -2.55 -4.36; Mo 1.81 2.60 -4.35; Al 1.44 0.91 5.18; Mo 5.45 -0.01 0.07; Al -3.09 -3.72 2.71; N -3.11 -0.62 4.57; N 2.36 2.46 4.60; Al 1.44 -2.18 5.15; Al -1.28 2.44 5.15; N 4.15 -3.73 2.06; N -3.10 2.44 4.57; Al 5.06 -2.18 2.67; Mo 3.61 -2.55 -4.35; Mo -3.65 2.60 -4.35; N 2.37 -3.72 4.59; Al -5.83 0.93 2.67; Al -1.29 -3.72 5.18; Al -4.02 0.91 5.19; Al 4.17 -0.63 5.17; N -3.08 -3.72 4.61; Mo -0.93 -1.26 -6.59; Mo 0.89 1.30 -6.59; Mo 4.53 2.60 -4.38; Al -4.03 -2.17 5.16; Mo 1.80 -1.27 -6.58; Mo -1.84 1.30 -6.59; Mo 5.44 0.02 -4.35; Mo -5.48 3.90 -2.14; Al 4.18 2.45 5.17; N 5.06 -2.17 4.56; N -1.29 -0.62 7.05; N 1.42 0.92 7.07; N -5.81 0.90 4.56; N 1.43 -2.16 7.04; N -1.30 2.44 7.05; Al 4.16 -3.71 5.18; Mo 3.62 1.30 -6.58; Mo -0.01 3.87 -6.58; Mo -3.66 -1.27 -6.58; Al -0.38 0.91 7.68; Al -0.37 -2.16 7.66; Al 2.36 -0.62 7.66; N -1.29 -3.71 7.07; Mo 4.52 -1.27 -6.59; Mo 2.71 3.88 -6.59; Mo 6.35 -2.55 -4.37; Mo -2.75 3.88 -6.59; Mo -4.56 1.30 -6.60; N -4.03 0.92 7.08; N 4.16 -0.62 7.06; Al -3.10 -0.63 7.66; Al 2.35 2.47 7.67; N -4.03 -2.16 7.05; N 4.16 2.44 7.06; Al -3.11 2.47 7.67; Al 2.35 -3.72 7.63; Mo -0.02 0.02 -8.81; N 4.16 -3.71 7.07; Al -3.11 -3.72 7.64; Mo 0.88 -2.57 -8.80; Mo -0.91 2.57 -8.82; Mo 2.70 0.02 -8.83; Mo -2.76 0.01 -8.83; Mo -1.83 -2.55 -8.80; Mo 1.80 2.57 -8.82; Mo -5.47 3.87 -6.59; Al 5.09 -2.16 7.66; N -0.37 0.91 9.59; Al -5.84 0.91 7.68; N -0.35 -2.15 9.55; Mo 3.63 -2.55 -8.79; N 2.38 -0.62 9.54; Mo -3.66 2.57 -8.82; N -3.08 -0.62 9.54; N 2.34 2.48 9.56; Mo 4.54 2.57 -8.82; Al -1.29 -0.64 10.23; Al 1.44 0.92 10.20; Mo 5.44 0.02 -8.82; N -3.12 2.48 9.56; N 2.35 -3.72 9.51; Al 1.48 -2.18 10.18; Al -1.32 2.45 10.19; N -3.11 -3.72 9.51; Al -1.32 -3.67 10.17; Al -4.01 0.92 10.20; N 5.11 -2.15 9.55; Al 4.17 -0.64 10.23; Mo -0.97 -1.35 -11.00; Al -3.98 -2.18 10.18; Mo 6.34 -2.57 -8.80; Mo 1.75 -1.28 -10.96; Mo -1.85 1.25 -10.98; Mo 0.88 1.32 -11.09; N -5.83 0.91 9.59; Al 4.14 -3.67 10.17; Mo 3.61 1.25 -10.98; Mo 0.02 3.92 -10.96; Mo -3.71 -1.28 -10.96; Mo -2.72 3.84 -10.98; Mo 2.74 3.84 -10.98; Mo 4.49 -1.35 -11.00; Mo -4.57 1.32 -11.09; Al -6.77 2.45 10.19; Mo -5.44 3.92 -10.96"}, "run_times": ["relaxations with the learned potential PET-MAD, which propose the guest's sites, 3 runs (128 to 152 atoms): 97 to 174 s each on 16 vCPUs (AMD EPYC, Intel Xeon).", "r²SCAN relaxation, 13 runs (128 to 152 atoms): 151 to 618 s each on 8 vCPUs (AMD EPYC, AMD EPYC 9755, Intel Xeon, Intel Xeon 6975P-C).", "r²SCAN single point, with a search for lower electronic states, in the DFT code, 3 runs (128 to 152 atoms): 35 to 108 s each on one H200.", "r²SCAN single point, with a search for lower electronic states, in the DFT code, 8 runs (128 to 152 atoms): 485 to 984 s each on 16 vCPUs (AMD EPYC, AMD EPYC 9755, Intel Xeon, Intel Xeon 6975P-C).", "PBEsol stresses of the perfect crystal, for its lattice, in the DFT code (1 atoms): 5 s on 16 vCPUs (AMD EPYC).", "PBEsol single point, with a search for lower electronic states, in the DFT code, 2 runs (128 atoms): 269 to 302 s each on 16 vCPUs (AMD EPYC, Intel Xeon).", "RPBE stresses of the perfect crystal, for its lattice, in the DFT code (1 atoms): 4 s on 16 vCPUs (AMD EPYC).", "RPBE single point, with a search for lower electronic states, in the DFT code, 2 runs (128 atoms): 164 to 910 s each on 16 vCPUs (AMD EPYC, Intel Xeon).", "PBEsol single point, with a search for lower electronic states, in the DFT code, 4 runs (152 to 153 atoms): 23 to 76 s each on one H100.", "PBEsol single point, with a search for lower electronic states, in the DFT code, 2 runs (152 atoms): 22 to 72 s each on one H200.", "RPBE single point, with a search for lower electronic states, in the DFT code, 4 runs (152 to 153 atoms): 23 to 101 s each on one H100.", "RPBE single point, with a search for lower electronic states, in the DFT code, 2 runs (152 atoms): 24 to 85 s each on one H200.", "r²SCAN relaxation (152 atoms): 31 s on one H200.", "r²SCAN relaxation, 5 runs (152 to 153 atoms): 700 to 6,267 s each on 16 vCPUs (AMD EPYC, AMD EPYC 9755, Intel Xeon 6975P-C, Intel Xeon Platinum 8488C).", "r²SCAN relaxation, 4 runs (152 to 153 atoms): 39 to 131 s each on one H100.", "r²SCAN single point, with a search for lower electronic states, in the DFT code, 3 runs (152 to 153 atoms): 103 to 121 s each on one H100."]}